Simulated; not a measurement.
{"series": "surface segregation, as the crystal changes (dopant: Zn; its sublattice: cation sites; face: (001)-c(4×4)β; cover: none)", "what_changes": "the crystal", "about": "These values are gathered from the members' own records, and the series may have further members that aren't given here. A pair of members is compared in the methods that have both. The methods disagree on it if two put it in opposite orders, each by more than any stated margin, and it's otherwise too close to tell if one is within that margin. Signs are counted likewise. A percentage is null where the mean size is within the margin. Agreement between methods doesn't show that they're right.", "quantities": [{"quantity": "the segregation energy from a deep layer to the lowest site in the outermost layer of the atoms that it replaces, with any cover left in place, in eV", "methods_and_checks": ["Plane-wave PAW DFT on slabs in the DFT code, with no zero-point terms. The structures were relaxed with r²SCAN+rVV10, and any other method is a single point on those. This sort of step missed our check against measurements. Against 6 measured segregation enthalpies on Si(001) and Ge(001), r²SCAN+rVV10 was off by 0.29 eV on average (53% of their mean size), and too low in 4. On the same structures the error was 0.30 eV (53%) in HSE06-D3(BJ), 0.26 eV (47%) in rev-vdW-DF2, 0.28 eV (51%) in RPBE. Of 9 differences over 0.3 eV between those cases, r²SCAN+rVV10 had the right sign in 8, and was off by 0.39 eV (72%) on average. The references are all one laboratory's, from growth that may not have reached equilibrium, and no compound was checked. RPBE has no dispersion term, so can put a state that dispersion binds, as it does a large adsorbed molecule, far too high. The methods' agreement is therefore also counted without it. "], "members": [{"member": "AlAs", "note": "Its own record lists a doubt. The program warned of one of its states in HSE06-D3(BJ).", "r²SCAN+rVV10": -0.47, "HSE06-D3(BJ)": -0.68, "rev-vdW-DF2": -0.3, "RPBE": -0.37}, {"member": "GaAs", "note": "Its own record lists a doubt.", "r²SCAN+rVV10": -0.25, "HSE06-D3(BJ)": -0.48, "rev-vdW-DF2": 0.0, "RPBE": -0.01}], "agreement": {"margin": 0.03, "all methods but RPBE": {"on_each_member's_sign": {"agree": 1, "disagree": 0, "too_close_to_tell": 1}, "on_each_pair's_order": {"agree": 1, "disagree": 0}}, "all methods": {"on_each_member's_sign": {"agree": 1, "disagree": 0, "too_close_to_tell": 1}, "on_each_pair's_order": {"agree": 1, "disagree": 0}}, "HSE06-D3(BJ) against r²SCAN+rVV10": {"on_each_member's_sign": {"agree": 2, "disagree": 0}, "on_each_pair's_order": {"agree": 1, "disagree": 0}, "mean_difference": -0.22, "mean_absolute_difference_as_percent_of_the_mean_size": 61.1, "mean_absolute_difference_in_changes_between_members_as_percent_of_their_mean_size": 9.1}, "rev-vdW-DF2 against r²SCAN+rVV10": {"on_each_member's_sign": {"agree": 1, "disagree": 0, "too_close_to_tell": 1}, "on_each_pair's_order": {"agree": 1, "disagree": 0}, "mean_difference": 0.21, "mean_absolute_difference_as_percent_of_the_mean_size": 58.3, "mean_absolute_difference_in_changes_between_members_as_percent_of_their_mean_size": 36.4}, "RPBE against r²SCAN+rVV10": {"on_each_member's_sign": {"agree": 1, "disagree": 0, "too_close_to_tell": 1}, "on_each_pair's_order": {"agree": 1, "disagree": 0}, "mean_difference": 0.17, "mean_absolute_difference_as_percent_of_the_mean_size": 47.2, "mean_absolute_difference_in_changes_between_members_as_percent_of_their_mean_size": 63.6}}}, {"quantity": "the segregation energy from a deep layer to the lowest site in the second outermost layer of the atoms that it replaces, with any cover left in place, in eV", "methods_and_checks": ["Plane-wave PAW DFT on slabs in the DFT code, with no zero-point terms. The structures were relaxed with r²SCAN+rVV10, and any other method is a single point on those. This sort of step missed our check against measurements. Against 6 measured segregation enthalpies on Si(001) and Ge(001), r²SCAN+rVV10 was off by 0.29 eV on average (53% of their mean size), and too low in 4. On the same structures the error was 0.30 eV (53%) in HSE06-D3(BJ), 0.26 eV (47%) in rev-vdW-DF2, 0.28 eV (51%) in RPBE. Of 9 differences over 0.3 eV between those cases, r²SCAN+rVV10 had the right sign in 8, and was off by 0.39 eV (72%) on average. The references are all one laboratory's, from growth that may not have reached equilibrium, and no compound was checked. RPBE has no dispersion term, so can put a state that dispersion binds, as it does a large adsorbed molecule, far too high. The methods' agreement is therefore also counted without it. "], "members": [{"member": "AlAs", "note": "Its own record lists a doubt. The program warned of one of its states in HSE06-D3(BJ).", "r²SCAN+rVV10": -0.12, "HSE06-D3(BJ)": -0.16, "rev-vdW-DF2": -0.08, "RPBE": -0.07}, {"member": "GaAs", "note": "Its own record lists a doubt. The program warned of one of its states in HSE06-D3(BJ).", "r²SCAN+rVV10": -0.02, "HSE06-D3(BJ)": -0.08, "rev-vdW-DF2": 0.08, "RPBE": 0.12}], "agreement": {"margin": 0.03, "all methods but RPBE": {"on_each_member's_sign": {"agree": 1, "disagree": 1}, "on_each_pair's_order": {"agree": 1, "disagree": 0}}, "all methods": {"on_each_member's_sign": {"agree": 1, "disagree": 1}, "on_each_pair's_order": {"agree": 1, "disagree": 0}}, "HSE06-D3(BJ) against r²SCAN+rVV10": {"on_each_member's_sign": {"agree": 1, "disagree": 0, "too_close_to_tell": 1}, "on_each_pair's_order": {"agree": 1, "disagree": 0}, "mean_difference": -0.05, "mean_absolute_difference_as_percent_of_the_mean_size": 71.4, "mean_absolute_difference_in_changes_between_members_as_percent_of_their_mean_size": 20.0}, "rev-vdW-DF2 against r²SCAN+rVV10": {"on_each_member's_sign": {"agree": 1, "disagree": 0, "too_close_to_tell": 1}, "on_each_pair's_order": {"agree": 1, "disagree": 0}, "mean_difference": 0.07, "mean_absolute_difference_as_percent_of_the_mean_size": 100.0, "mean_absolute_difference_in_changes_between_members_as_percent_of_their_mean_size": 60.0}, "RPBE against r²SCAN+rVV10": {"on_each_member's_sign": {"agree": 1, "disagree": 0, "too_close_to_tell": 1}, "on_each_pair's_order": {"agree": 1, "disagree": 0}, "mean_difference": 0.095, "mean_absolute_difference_as_percent_of_the_mean_size": 135.7, "mean_absolute_difference_in_changes_between_members_as_percent_of_their_mean_size": 90.0}}}]}